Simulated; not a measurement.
{"formula": "C9H13NO6S", "space_group": "P2_1", "property": "relaxed structure and formation energy", "method": {"name": "r²SCAN+rVV10", "program": "dft", "known_error": "On molecular and organic crystals with hydrogen in our tests, none with a Hubbard U, it put 14 formation energies 0.1 eV per atom below their measured enthalpies, and made volumes 5% too small, on average. Its competing phases and elements may have used any of our builds. Put on one zero, their energies agreed within 0.13 meV per atom in nine of ten, but about one magnetic run in fifty ended in another state."}, "notes": ["The hull is built from a list of measured and predicted phases of these elements, in the same method. Most of those were relaxed by a learned potential and then loosely by DFT, which in a few left the potential's cell as it was.", "The formation energy leaves out zero-point energy, which matters with so much hydrogen, and in our tests those of compounds rich in N–H bonds lay 0.06 to 0.19 eV per atom below their measured enthalpies.", "The cohesive energy is relative to free atoms, and not to free molecules.", "An organic compound can lie far above the hull and still keep, since its bonds change only over high barriers.", "The groups are judged by their atoms' distances, and leave out bonds to metals.", "A label such as C1 counts that element's sites, in the structure's order.", "The formation energy is relative to graphite, H₂ molecules, O₂ molecules, N₂ molecules and orthorhombic S₈.", "Our list of phases has no other structure of this formula, so none was compared.", "In a crystal of molecules, the gap in r²SCAN+rVV10 was typically 35 to 45% narrower than by G₀W₀ in our tests."], "structure": {"cell": {"a": 6.366, "b": 7.543, "c": 11.476, "beta": 94.21}, "sites": [["C", "2a", 0.0593, 0, 0.4625], ["C", "2a", 0.0673, 0.0361, 0.5814], ["C", "2a", 0.0888, 0.1326, 0.1959], ["C", "2a", 0.2188, 0.9935, 0.2691], ["C", "2a", 0.2253, 0.2843, 0.1605], ["C", "2a", 0.2328, 0.0325, 0.3979], ["C", "2a", 0.2509, 0.1066, 0.636], ["C", "2a", 0.4171, 0.1001, 0.4549], ["C", "2a", 0.4265, 0.1383, 0.5733], ["H", "2a", 0.0379, 0.6843, 0.7544], ["H", "2a", 0.0673, 0.5105, 0.3685], ["H", "2a", 0.0837, 0.4458, 0.581], ["H", "2a", 0.1017, 0.9789, 0.0456], ["H", "2a", 0.1248, 0.4649, 0.8883], ["H", "2a", 0.0777, 0.6449, 0.9666], ["H", "2a", 0.141, 0.8656, 0.2531], ["H", "2a", 0.383, 0.8968, 0.954], ["H", "2a", 0.376, 0.983, 0.2374], ["H", "2a", 0.3982, 0.7591, 0.0547], ["H", "2a", 0.4088, 0.4625, 0.2202], ["H", "2a", 0.4311, 0.6938, 0.3836], ["H", "2a", 0.447, 0.6249, 0.5945], ["O", "2a", 0.0619, 0.1119, 0.8295], ["O", "2a", 0.2507, 0.3187, 0.059], ["O", "2a", 0.2778, 0.3675, 0.7812], ["O", "2a", 0.2982, 0.8249, 0.003], ["O", "2a", 0.3172, 0.3674, 0.2512], ["O", "2a", 0.4464, 0.0937, 0.8444], ["N", "2a", 0.0087, 0.5506, 0.9118], ["S", "2a", 0.2549, 0.1743, 0.7837]], "relaxed_in": "r²SCAN+rVV10", "before_relaxation": {"source": "a measured one from the Crystallography Open Database", "space_group": "P2_1", "cell": {"a": 6.53, "b": 7.621, "c": 11.611, "beta": 93.64}, "sites": [["C", "2a", 0.0612, 0, 0.4631], ["C", "2a", 0.0721, 0.0369, 0.5807], ["C", "2a", 0.0884, 0.1223, 0.1974], ["C", "2a", 0.2126, 0.9868, 0.2697], ["C", "2a", 0.2217, 0.2741, 0.1609], ["C", "2a", 0.2291, 0.0288, 0.3973], ["C", "2a", 0.2515, 0.1022, 0.6328], ["C", "2a", 0.4081, 0.0919, 0.4523], ["C", "2a", 0.4214, 0.1291, 0.5677], ["H", "2a", 0.0205, 0.6686, 0.7569], ["H", "2a", 0.0411, 0.5177, 0.3762], ["H", "2a", 0.0598, 0.4554, 0.572], ["H", "2a", 0.077, 0.995, 0.039], ["H", "2a", 0.09, 0.476, 0.885], ["H", "2a", 0.09, 0.611, 0.957], ["H", "2a", 0.1489, 0.8726, 0.2586], ["H", "2a", 0.342, 0.865, 0.958], ["H", "2a", 0.3496, 0.9799, 0.2422], ["H", "2a", 0.379, 0.76, 0.058], ["H", "2a", 0.409, 0.436, 0.228], ["H", "2a", 0.4568, 0.6722, 0.3973], ["H", "2a", 0.4777, 0.6094, 0.5903], ["O", "2a", 0.0809, 0.0974, 0.8284], ["O", "2a", 0.2428, 0.3076, 0.062], ["O", "2a", 0.2781, 0.3529, 0.782], ["O", "2a", 0.2971, 0.8067, 0.005], ["O", "2a", 0.3082, 0.3555, 0.2497], ["O", "2a", 0.4512, 0.0871, 0.8327], ["N", "2a", 0.0064, 0.5412, 0.9091], ["S", "2a", 0.2632, 0.1624, 0.7801]]}}, "values": {"formation_energy_eV_per_atom": -0.523, "energy_above_hull_meV_per_atom": 149, "cohesive_energy_eV_per_atom": 4.68, "band_gap_eV": 4.52, "gap_is_direct": true, "least_direct_gap_eV": 4.52, "density_g_per_cm3": 1.59, "volume_Å3_per_atom": 9.16, "magnetic_order": "none", "covalent_groups_of_non_metals_per_formula_unit": {"C9H11NO5S": 1, "H2O": 1}, "dimensions_of_bonding": 0, "is_polar": true, "nearest_neighbours_Å": {"H–O": 0.97, "H–N": 1.03, "C–H": 1.08, "C–O": 1.22, "C–C": 1.39, "O–S": 1.45}, "neighbours": {"C1, C2, C8 and C9": "1 H at 1.08 to 1.09 Å and 2 C at 1.39 to 1.40 Å (C–C–C 119 to 121°)", "C3": "1 H at 1.09 Å, 1 N at 1.48 Å and 2 C at 1.51 and 1.55 Å", "C4": "2 H at 1.09 Å (107° apart) and 2 C at 1.50 and 1.55 Å (C–C–C 113°)", "C5": "2 O at 1.22 and 1.32 Å (125° apart) and 1 C at 1.51 Å", "C6": "3 C (2 at 1.40 and 1 at 1.50 Å)", "C7": "2 C at 1.39 Å (121° apart) and 1 S at 1.77 Å", "H1, H2, H3, H7, H9, H12 and H13": "1 C at 1.08 to 1.09 Å", "H4, H5 and H6": "1 N at 1.03 to 1.04 Å, facing 1 O at 1.78 to 1.98 Å (N–H···O 151 to 167°)", "H8": "1 O at 0.97 Å, facing 1 O at 2.01 Å (O–H···O 157°)", "H10": "1 O at 0.97 Å, facing 1 O at 1.92 Å (O–H···O 169°)", "H11": "1 O at 1.01 Å, facing 1 O at 1.57 Å (O–H···O 172°)", "O1, O3 and O6": "1 S at 1.45 to 1.49 Å", "O2": "1 C at 1.22 Å", "O4": "2 H at 0.97 Å (106° apart)", "O5": "1 H at 1.01 Å and 1 C at 1.32 Å", "N": "3 H (2 at 1.03 and 1 at 1.04 Å) and 1 C at 1.48 Å", "S": "3 O (1 at 1.45, 1 at 1.47 and 1 at 1.49 Å) and 1 C at 1.77 Å"}, "lowest_mixture_of_other_formulas": [{"formula": "H2O", "space_group": "R-3", "share_of_atoms": 0.45, "formation_energy_eV_per_atom": -1.067, "structure_is_from": "the Materials Project"}, {"formula": "C", "share_of_atoms": 0.3}, {"formula": "(NH4)2SO4", "space_group": "Pna2_1", "share_of_atoms": 0.188, "formation_energy_eV_per_atom": -0.92, "structure_is_from": "the Materials Project"}, {"formula": "(NH4)2S5", "space_group": "P2_1/c", "share_of_atoms": 0.062, "formation_energy_eV_per_atom": -0.3, "structure_is_from": "the Materials Project"}], "energy_above_that_mixture_meV_per_atom": 149}, "measured": ["Measured at 295 K: a = 6.530 Å, b = 7.621 Å, c = 11.611 Å and β = 93.64° (Inorganic Chemistry, 2002; COD 4318065). The relaxed volume is 4.7% smaller. In the measured cell, the relaxed fractional coordinates put every atom but H within 0.15 Å of its measured place, and every H within 0.33 Å. A measured place of H is often rough, above all where it was found with X-rays, which hardly see H and put it too near the atom that it is bonded to."], "notes_on_the_results": {"notes": ["DFT reaches this structure both by itself and after a learned potential has taken the relaxation's first steps. No distortion of lower symmetry was looked for, except any that an order of spins or orbitals brings, so the crystal may be unstable against one.", "The strongest bonds, judged by their lengths, form separate C₉H₁₁O₅NS and H₂O groups, and the shortest contact between those is H–O at 1.57 Å. That joins two of one kind of part, and not parts of different kinds. Between atoms other than H it is O–O at 2.57 Å.", "No moments survive from a start with parallel spins.", "The band gap is direct, at Γ. The valence bands are as high at a point near k = (0.16, 0, 0.03), to within 0.01 eV. Here k is in the reciprocal axes of the conventional cell."]}, "run_times": {"relaxation_and_ground_state": ["The learned potential PET-MAD, first guess at the structure, which DFT may not use (60 atoms): 26 s on 4 vCPUs (Intel Xeon).", "r²SCAN+rVV10 single point, 2 runs (60 atoms, 18 k-points, spin-polarised): 15 to 20 s each on 16 vCPUs.", "r²SCAN+rVV10 relaxation, 4 runs (60 atoms): from 9 s (12 k-points, 5 steps) to 52 s (18 k-points, 12 steps) on 16 vCPUs, summing to 1.9 min.", "r²SCAN+rVV10 single point with band energies, 2 runs (60 atoms, 16 k-points): 12 s (bands at 21 k-points) and 27 s (bands at 53 k-points) on 16 vCPUs (AMD EPYC).", "Together these used 52 vCPU-minutes."]}}